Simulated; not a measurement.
{"subject": "A step of wet etching: the Si–F bond of Si(SiH₃)₃–F, attacked in water by NH₃, with 3 further water molecules", "context": "The cluster is a free molecule that stands for one site of silicon after a halogen's etch, with no lattice to hold it. The etchant is met in ammonia and the SC-1 clean. Clusters and etchants are crossed systematically, so this needn't be a workable etch, and one step's rate isn't a film's etch rate.", "cluster_smiles": "[SiH3][Si:1]([SiH3])([SiH3])[F:2]", "etchant_smiles": "[NH3:3]", "numbered_atoms": "1 is the centre, 2 leaves it, and 3 or an atom like it attacks. Protons on N, O, S and halogens are free to move, so the names are of the starting forms.", "total_charge": 0, "method": {"search": "A learned potential (OrbMol-v2), with a correction for the solvent that we fitted to DFT, searched at random for the complexes, intermediates and saddles, with protons passing directly or by way of the other molecules. It kept only paths on which the named etchant breaks the named bond, though a water may bind the centre too, and which leave the cluster's other bonds whole. So an attack by another of the molecules, on another bond or on a capping group may be faster. Most of that search ran on a quicker network that we taught to copy the potential, which then refined the lowest. All structures are closed shells, so no path by way of radicals, or of the solid's own electrons and holes, was searched.", "structures_and_vibrations": "B3LYP-D4 in PySCF, in a C-PCM continuum of water with SMD's radii (but at least 2 Å for metals), then converged the lowest candidates, followed each saddle downhill to both its ends by relaxations in short steps, and gave the vibrations, by differences of its forces. Its basis is def2-SVP on H to F, and def2-TZVP on heavier atoms without the main groups' f functions, with diffuse functions on N, chalcogens and halogens. Every structure, vibration and energy here is from DFT or beyond. ", "energies": "Final energies are single points by PySCF, in the def2-TZVPD basis with density fitting, in SMD's continuum of water at 25 °C, with SMD18's radii for Br and I and at least 2 Å for each metal. Elements past Kr have def2's scalar-relativistic core potentials, and there is no other relativity, no spin–orbit coupling and no counterpoise correction. The second continuum is C-PCM, with 1.2 times the van der Waals radii (1.32 Å for H, and at least 2.4 Å for metals) and no surface tensions. The values in a vacuum are on the same structures. There most ions with two or more negative charges don't bind their last electrons, which only the basis holds in. CCSD(T) is a composite estimate of its basis limit in a vacuum, with ωB97M-V's solvation energy added: Hartree–Fock in quadruple zeta, MP2's correlation extrapolated from triple and quadruple zeta (both by PySCF), and Psi4's DLPNO-CCSD(T) less its local MP2 in triple zeta, with its normal cut-offs, but for a tight one on pairs and looser ones on triples. The bases are jun-cc-pV(n+d)Z for H, B to F and Al to Cl, cc-pwCVnZ for the d block, and aug-cc-pwCVnZ less its highest diffuse shell for the heavier p block, with core potentials from Cu on. The d block's outer cores and the heavier p block's d shells are correlated, and other cores are frozen. On 14 small reactions of ours, the local approximation was 0.014 eV (0.6% of their mean size) from canonical CCSD(T) on average, and at most 0.04 eV (3%), and bound every complex a little too weakly.", "charges_and_bond_orders": "Charges, Wiberg's bond orders (both in intrinsic atomic orbitals) and frontier levels are ωB97M-V's in SMD. Atoms are numbered by their lines in that point's own structure, and angles are in degrees.", "free_energies": "A free energy adds to each method's energy the zero-point and thermal terms of a rigid rotor and harmonic oscillator, with Grimme's free-rotor entropy for soft modes, at 1 mol/L. Each state is the lowest arrangement that was found for it, with no symmetry number or entropy of conformers, so values are for one bond. Changes of conformer and of hydrogen bonds, the moves of protons away from an intermediate's centre or within the reactants' and products' complexes, and a metal's uptake of water are all taken to be fast.", "barriers_and_rates": "The barrier is the largest rise in free energy along the path, from the separate reactants, their complex, or any intermediate that is reached before that rise's top. B3LYP-D4, with estimated thermal terms, judges which minima off the path are so reached. But where such a minimum seemed deep enough to raise the barrier, and its way in lay within about 30 kJ/mol of that top, ωB97M-V at 25 °C settles it for all methods. Every method's barrier is along the path that is lowest by ωB97M-V, which needn't be its own lowest. Rates are Eyring's, with no tunnelling or recrossing. The continuum is that of pure water at 25 °C at every temperature, which is a rough stand-in for a hot or concentrated bath, and its own entropy is counted in the energy. Bringing molecules together costs a gas's entropy here, so a barrier from the separate reactants probably grows too fast with temperature, by roughly 15 kJ/mol in 100 K, and these rates give no reliable activation energy."}, "known_errors": "These calculations missed their check against measurements, in every method. On 31 measured rates of molecules in water, ωB97M-V's barriers are 13 kJ/mol (17%) off on average, which is over a hundredfold in rate. It orders 49 of 53 clearly different pairs of molecules' rates rightly, but its differences are about as far off as the measured ones are large. Against 19 etch rates of Si, Ge and their compounds, each taken as one site's barrier, it's 27 kJ/mol (30%) off, and orders only 16 of 21 clear pairs rightly, so it doesn't predict selectivities. Its 22 activation energies are 30 kJ/mol (51%) too low on average. No molecule tested an oxidation, fluoride's attack on Si, or any bond of Si or Ge but Si–O, and nothing tested HfO₂, ZrO₂, a low-k film or any III–V compound but AlN. In our own tests, three new searches in place of the one, with an earlier and less thorough way of following them up, moved 102 barriers by 4 kJ/mol (6%) on average, 13 of them by over 10, and by at most 26. Converging and vibrating the structures again in a triple-zeta basis on every atom moved 21 smaller cases' barriers by 1.2 kJ/mol (1.4%) on average, and by at most 4. The forces leave out the grid's response. Adding it, on a finer grid, moved 34 structures' free energies by 0.3 kJ/mol on average (0.4% of a typical barrier), and by at most 3.", "separate_reactants": {"about": "The zero of every level is the cluster alone at 1 mol/L, and the etchant together with its waters at 1 mol/L, each in the continuum.", "cluster": {"centre": "Si2", "centre's_charge": 0.55, "centre's_neighbours": [{"atoms": "Si2–F1", "group": "F, which leaves", "length_ang": 1.655, "bond_order": 0.59, "charge": -0.59, "hydrogen_bonds_accepted": 0}, {"atoms": "Si2–Si3", "group": "SiH₃", "length_ang": 2.353, "bond_order": 0.97, "charge": 0.38, "angle_from_the_leaving_atom": 108}, {"atoms": "Si2–Si4", "group": "SiH₃", "length_ang": 2.353, "bond_order": 0.97, "charge": 0.38, "angle_from_the_leaving_atom": 108}, {"atoms": "Si2–Si5", "group": "SiH₃", "length_ang": 2.353, "bond_order": 0.97, "charge": 0.38, "angle_from_the_leaving_atom": 108}], "highest_filled_eV": -9.659, "lowest_empty_eV": 0.557}, "etchant_with_its_waters": {"molecules": "NH₃ + 3 H₂O", "highest_filled_eV": -10.594, "imaginary_modes_counted_as_real_per_cm": ["14i"]}}, "mechanism": "associative: the centre takes a new group, and the bond breaks afterwards", "lowest_path_found": [{"point": "the reactants' complex", "molecules": "Si₄H₉F + NH₃ + 3 H₂O", "free_energy_at_25_C_kJ_per_mol": {"ωB97M-V": 24.5, "PBE0-D3(BJ)": 28.7, "r²SCAN-D4": 27.1, "LC-ωPBE-D3(BJ)": 26.8, "CCSD(T)": 33.2, "ωB97M-V in C-PCM": 25.6}, "energy_without_thermal_terms_by_ωB97M-V_kJ_per_mol": -36.3, "centre": "Si2", "centre's_charge": 0.54, "centre's_neighbours": [{"atoms": "Si2–F5", "group": "F, which leaves", "length_ang": 1.677, "bond_order": 0.54, "charge": -0.62, "hydrogen_bonds_accepted": 0}, {"atoms": "Si2–Si1", "group": "SiH₃", "length_ang": 2.352, "bond_order": 0.97, "charge": 0.39, "angle_from_the_leaving_atom": 104}, {"atoms": "Si2–Si3", "group": "SiH₃", "length_ang": 2.355, "bond_order": 0.97, "charge": 0.38, "angle_from_the_leaving_atom": 103}, {"atoms": "Si2–Si4", "group": "SiH₃", "length_ang": 2.35, "bond_order": 0.97, "charge": 0.39, "angle_from_the_leaving_atom": 104}]}, {"point": "saddle 1", "what": "Between the two ends of its descents, Si2–N6 forms.", "unstable_mode_per_cm": "39i", "that_mode_mostly_changes": ["Si2–N6"], "free_energy_at_25_C_kJ_per_mol": {"ωB97M-V": 45.5, "PBE0-D3(BJ)": 52.2, "r²SCAN-D4": 51.8, "LC-ωPBE-D3(BJ)": 49.5, "CCSD(T)": 49.6, "ωB97M-V in C-PCM": 54.2}, "energy_without_thermal_terms_by_ωB97M-V_kJ_per_mol": -15.3, "centre": "Si2", "centre's_charge": 0.54, "centre's_neighbours": [{"atoms": "Si2–F5", "group": "F, which leaves", "length_ang": 1.665, "bond_order": 0.57, "charge": -0.6, "hydrogen_bonds_accepted": 0}, {"atoms": "Si2–Si1", "group": "SiH₃", "length_ang": 2.359, "bond_order": 0.97, "charge": 0.39, "angle_from_the_leaving_atom": 104}, {"atoms": "Si2–Si3", "group": "SiH₃", "length_ang": 2.357, "bond_order": 0.97, "charge": 0.38, "angle_from_the_leaving_atom": 104}, {"atoms": "Si2–Si4", "group": "SiH₃", "length_ang": 2.361, "bond_order": 0.97, "charge": 0.37, "angle_from_the_leaving_atom": 104}, {"atoms": "Si2–N6", "group": "NH₃", "length_ang": 3.42, "bond_order": 0, "charge": -0.85, "hydrogen_bonds_accepted": 1, "angle_from_the_leaving_atom": 166}]}, {"point": "intermediate 1", "what": "an adduct", "molecules": "Si₄H₁₂NF + 3 H₂O", "free_energy_at_25_C_kJ_per_mol": {"ωB97M-V": 24.0, "PBE0-D3(BJ)": 28.1, "r²SCAN-D4": 29.3, "LC-ωPBE-D3(BJ)": 22.5, "CCSD(T)": 32.9, "ωB97M-V in C-PCM": 33.9}, "energy_without_thermal_terms_by_ωB97M-V_kJ_per_mol": -44.2, "centre": "Si2", "centre's_charge": 0.46, "centre's_neighbours": [{"atoms": "Si2–F5", "group": "F, which leaves", "length_ang": 1.858, "bond_order": 0.35, "charge": -0.62, "hydrogen_bonds_accepted": 2}, {"atoms": "Si2–Si1", "group": "SiH₃", "length_ang": 2.35, "bond_order": 0.97, "charge": 0.39, "angle_from_the_leaving_atom": 89}, {"atoms": "Si2–Si3", "group": "SiH₃", "length_ang": 2.349, "bond_order": 0.97, "charge": 0.4, "angle_from_the_leaving_atom": 88}, {"atoms": "Si2–Si4", "group": "SiH₃", "length_ang": 2.349, "bond_order": 0.97, "charge": 0.4, "angle_from_the_leaving_atom": 88}, {"atoms": "Si2–N6", "group": "NH₃", "length_ang": 2.099, "bond_order": 0.41, "charge": -0.77, "hydrogen_bonds_accepted": 0, "angle_from_the_leaving_atom": 180}], "imaginary_modes_counted_as_real_per_cm": ["10i"]}, {"point": "saddle 2", "what": "Between the two ends of its descents, Si2–F5 breaks.", "unstable_mode_per_cm": "110i", "that_mode_mostly_changes": ["Si2–F5"], "free_energy_at_25_C_kJ_per_mol": {"ωB97M-V": 76.2, "PBE0-D3(BJ)": 75.4, "r²SCAN-D4": 76.8, "LC-ωPBE-D3(BJ)": 73.2, "CCSD(T)": 88.7, "ωB97M-V in C-PCM": 80.6}, "energy_without_thermal_terms_by_ωB97M-V_kJ_per_mol": 4.8, "centre": "Si2", "centre's_charge": 0.46, "centre's_neighbours": [{"atoms": "Si2–F5", "group": "F, which leaves", "length_ang": 2.227, "bond_order": 0.15, "charge": -0.71, "hydrogen_bonds_accepted": 1}, {"atoms": "Si2–Si1", "group": "SiH₃", "length_ang": 2.337, "bond_order": 0.97, "charge": 0.43, "angle_from_the_leaving_atom": 78}, {"atoms": "Si2–Si3", "group": "SiH₃", "length_ang": 2.381, "bond_order": 0.92, "charge": 0.3, "angle_from_the_leaving_atom": 175}, {"atoms": "Si2–Si4", "group": "SiH₃", "length_ang": 2.339, "bond_order": 0.97, "charge": 0.42, "angle_from_the_leaving_atom": 77}, {"atoms": "Si2–N6", "group": "NH₃", "length_ang": 1.869, "bond_order": 0.65, "charge": -0.75, "hydrogen_bonds_accepted": 0, "angle_from_the_leaving_atom": 78}]}, {"point": "the products' complex", "molecules": "Si₄H₁₂N⁺ + F⁻ + 3 H₂O", "free_energy_at_25_C_kJ_per_mol": {"ωB97M-V": 59.4, "PBE0-D3(BJ)": 48.7, "r²SCAN-D4": 54.9, "LC-ωPBE-D3(BJ)": 48.8, "CCSD(T)": 64.2, "ωB97M-V in C-PCM": 69.8}, "energy_without_thermal_terms_by_ωB97M-V_kJ_per_mol": -5.0, "centre": "Si2", "centre's_charge": 0.32, "centre's_neighbours": [{"atoms": "Si2–F5", "group": "F, which leaves", "length_ang": 3.665, "bond_order": 0, "charge": -0.7, "hydrogen_bonds_accepted": 3}, {"atoms": "Si2–Si1", "group": "SiH₃", "length_ang": 2.348, "bond_order": 0.98, "charge": 0.42}, {"atoms": "Si2–Si3", "group": "SiH₃", "length_ang": 2.349, "bond_order": 0.98, "charge": 0.42}, {"atoms": "Si2–Si4", "group": "SiH₃", "length_ang": 2.349, "bond_order": 0.98, "charge": 0.41}, {"atoms": "Si2–N6", "group": "NH₃", "length_ang": 1.843, "bond_order": 0.7, "charge": -0.78, "hydrogen_bonds_accepted": 0}]}], "barrier": {"at_25_C_kJ_per_mol": {"ωB97M-V": 76.2, "PBE0-D3(BJ)": 75.4, "r²SCAN-D4": 76.8, "LC-ωPBE-D3(BJ)": 73.2, "CCSD(T)": 88.7, "ωB97M-V in C-PCM": 80.6}, "range_over_the_methods_kJ_per_mol": 15.5, "that_range_as_percent_of_ωB97M-V's_barrier": 20, "by_ωB97M-V_it_runs": "from the separate reactants to saddle 2", "its_parts_by_ωB97M-V_kJ_per_mol": {"energy_in_a_vacuum": 15.8, "the_continuum": -11.0, "zero_point_energy": 13.1, "thermal_enthalpy": -4.0, "minus_T_times_entropy": 62.3}, "the_same_rise_by_the_structures'_B3LYP-D4_kJ_per_mol": 75.3}, "rates": [{"celsius": 25, "barrier_by_ωB97M-V_kJ_per_mol": 76.2, "log10_of_the_rate_per_second_with_1_mol_per_L_of_etchant": {"ωB97M-V": -0.6, "PBE0-D3(BJ)": -0.4, "r²SCAN-D4": -0.7, "LC-ωPBE-D3(BJ)": 0.0, "CCSD(T)": -2.7, "ωB97M-V in C-PCM": -1.3}, "log10_of_the_dilute_rate_constant_from_the_separate_reactants_by_ωB97M-V_L_per_mol_s": -0.6}, {"celsius": 80, "barrier_by_ωB97M-V_kJ_per_mol": 87.5, "log10_of_the_rate_per_second_with_1_mol_per_L_of_etchant": {"ωB97M-V": -0.1, "PBE0-D3(BJ)": 0.0, "r²SCAN-D4": -0.2, "LC-ωPBE-D3(BJ)": 0.4, "CCSD(T)": -1.9, "ωB97M-V in C-PCM": -0.7}}], "other_minima": [{"point": "intermediate 2", "what": "an adduct", "molecules": "Si₄H₁₀OF⁻ + NH₄⁺ + 2 H₂O", "free_energy_at_25_C_kJ_per_mol": {"ωB97M-V": 25.2, "PBE0-D3(BJ)": 28.5, "r²SCAN-D4": 25.0, "LC-ωPBE-D3(BJ)": 25.1, "CCSD(T)": 40.8, "ωB97M-V in C-PCM": 24.9}, "energy_without_thermal_terms_by_ωB97M-V_kJ_per_mol": -47.2, "centre": "Si2", "centre's_charge": 0.6, "centre's_neighbours": [{"atoms": "Si2–F5", "group": "F, which leaves", "length_ang": 1.858, "bond_order": 0.35, "charge": -0.69, "hydrogen_bonds_accepted": 0}, {"atoms": "Si2–Si1", "group": "SiH₃", "length_ang": 2.352, "bond_order": 0.95, "charge": 0.35, "angle_from_the_leaving_atom": 86}, {"atoms": "Si2–Si3", "group": "SiH₃", "length_ang": 2.352, "bond_order": 0.95, "charge": 0.35, "angle_from_the_leaving_atom": 87}, {"atoms": "Si2–Si4", "group": "SiH₃", "length_ang": 2.351, "bond_order": 0.95, "charge": 0.36, "angle_from_the_leaving_atom": 85}, {"atoms": "Si2–O9", "group": "OH", "length_ang": 1.859, "bond_order": 0.47, "charge": -0.87, "hydrogen_bonds_accepted": 2, "angle_from_the_leaving_atom": 177}]}], "net_reaction": {"about": "That bond's reaction with the neutral reagent, between separate molecules in the continuum with no explicit water, each at 1 mol/L but for water, which is pure. Against eight measured equilibria, ωB97M-V's net reactions are 28 kJ/mol (109%) too favourable for the four in which HF replaces a borate's OH, and 6 (47%) off on average for the rest. Against the NBS tables (Wagman et al., J. Phys. Chem. Ref. Data 11, Suppl. 2, 1982), ωB97M-V in SMD hydrates a lone HF 14 kJ/mol (43%) too weakly, and a water 4 kJ/mol (16%) too strongly, which by itself makes the side with HF too high.", "smiles": "F[Si]([SiH3])([SiH3])[SiH3] + N >> F + N[Si]([SiH3])([SiH3])[SiH3]", "free_energy_at_25_C_kJ_per_mol": {"ωB97M-V": 66.4, "PBE0-D3(BJ)": 60.1, "r²SCAN-D4": 68.8, "LC-ωPBE-D3(BJ)": 61.0, "CCSD(T)": 64.6, "ωB97M-V in C-PCM": 68.7}, "energy_without_thermal_terms_by_ωB97M-V_kJ_per_mol": 65.4}, "other_saddles_or_held_points": {"about": "These are the structures' own B3LYP-D4 energies, with no thermal terms, above the reactants' complex. None is on the paths above.", "list": [{"between": ["the reactants' complex", "intermediate 2"], "is_a_saddle": true, "energy_kJ_per_mol": 6.8, "changing_bonds_ang": ["Si–O 2.36", "N–H 1.30", "O–H 1.21"]}, {"between": ["intermediate 2", "a side reaction's product"], "is_a_saddle": true, "energy_kJ_per_mol": 16.0, "changing_bonds_ang": ["Si–F 2.49", "Si–F 2.12"]}]}, "starts_in_the_search": 9569, "series": ["Si–F, with H or SiH₃ on the centre, in which what changes is the number of SiH₃ groups on the centre", "Si(SiH₃)₃–F with each etchant"], "structures_ang": {"the separate cluster": ["F -0.665 1.652 -1.387", "Si -0.177 0.442 -0.370", "Si -0.262 -1.583 -1.567", "Si 2.020 0.928 0.317", "Si -1.659 0.408 1.457", "H 0.639 -1.534 -2.748", "H 0.185 -2.668 -0.656", "H -1.647 -1.870 -2.024", "H 2.937 0.975 -0.852", "H 2.462 -0.149 1.241", "H 2.073 2.232 1.028", "H -1.228 -0.676 2.378", "H -1.630 1.705 2.182", "H -3.047 0.138 1.001"], "the reactants' complex": ["Si -1.319 -1.980 -1.996", "Si 0.573 -0.585 -2.049", "Si 2.009 -0.870 -0.204", "Si 0.146 1.650 -2.636", "F 1.478 -1.174 -3.333", "N 0.184 2.166 1.575", "O 0.568 -0.141 3.723", "O -1.298 -1.373 2.077", "O -0.922 0.355 -0.027", "H -2.576 -1.188 -2.037", "H -1.329 -2.813 -0.764", "H -1.312 -2.897 -3.169", "H 2.318 0.422 0.459", "H 1.421 -1.790 0.802", "H 3.291 -1.463 -0.677", "H 0.727 1.949 -3.975", "H -1.315 1.917 -2.701", "H 0.752 2.586 -1.655", "H 1.045 2.574 1.206", "H -0.516 1.105 0.550", "H 0.432 1.627 2.412", "H 0.150 -0.022 4.588", "H -0.106 -0.616 3.181", "H -1.198 -0.811 1.269", "H -1.000 -2.253 1.804", "H -1.792 0.683 -0.300", "H -0.411 2.941 1.875"], "saddle 1": ["Si -2.991 0.769 0.501", "Si -0.910 1.585 1.253", "Si 0.529 0.058 2.326", "Si 0.301 2.853 -0.328", "F -1.305 2.678 2.446", "N -0.666 -0.259 -1.617", "O 2.528 -0.726 -1.384", "O -0.832 -2.479 0.266", "O 1.863 -3.148 -0.197", "H -3.085 -0.708 0.573", "H -3.282 1.219 -0.883", "H -4.033 1.343 1.400", "H -0.207 -0.971 3.103", "H 1.430 -0.594 1.347", "H 1.361 0.851 3.273", "H 1.445 2.066 -0.856", "H 0.828 4.069 0.346", "H -0.554 3.270 -1.470", "H -1.031 -0.987 -2.236", "H 0.350 -0.262 -1.743", "H -1.011 0.619 -2.009", "H 2.531 -0.028 -0.709", "H 3.400 -0.666 -1.803", "H -0.882 -1.631 -0.225", "H 0.096 -2.771 0.131", "H 2.156 -2.315 -0.637", "H 1.972 -3.837 -0.869"], "intermediate 1": ["Si 1.153 0.575 1.552", "Si 0.906 -0.559 -0.491", "Si 0.346 -2.840 -0.523", "Si 1.034 0.644 -2.504", "F -0.911 -0.178 -0.439", "N 2.958 -0.999 -0.558", "O -2.051 2.307 -0.288", "O -3.172 1.885 2.194", "O -2.714 -0.843 1.613", "H 0.659 1.971 1.416", "H 0.347 -0.089 2.610", "H 2.568 0.628 2.013", "H -0.506 -3.133 -1.707", "H -0.438 -3.186 0.693", "H 1.536 -3.733 -0.576", "H 2.402 0.655 -3.090", "H 0.617 2.055 -2.276", "H 0.105 0.057 -3.507", "H 3.219 -1.528 -1.397", "H 3.265 -1.561 0.243", "H 3.543 -0.156 -0.558", "H -1.317 2.940 -0.277", "H -1.620 1.432 -0.396", "H -2.802 2.139 1.313", "H -4.104 2.150 2.161", "H -2.943 0.070 1.895", "H -2.078 -0.703 0.886"], "saddle 2": ["Si 1.380 -1.927 2.375", "Si 0.957 -0.681 0.444", "Si 3.101 -0.219 -0.483", "Si -0.212 -1.648 -1.336", "F -1.086 -0.942 1.292", "N 0.455 1.081 0.815", "O -3.268 0.170 0.489", "O -2.807 1.874 -1.581", "O -0.129 2.331 -1.615", "H 0.618 -3.201 2.366", "H 2.825 -2.263 2.512", "H 0.987 -1.132 3.569", "H 3.047 0.615 -1.720", "H 4.037 0.467 0.457", "H 3.737 -1.514 -0.862", "H -1.332 -0.770 -1.757", "H 0.670 -1.855 -2.519", "H -0.754 -2.974 -0.943", "H -0.406 1.087 1.373", "H 1.170 1.610 1.329", "H 0.260 1.607 -0.077", "H -3.658 0.598 1.265", "H -2.427 -0.263 0.820", "H -2.988 1.279 -0.805", "H -3.311 2.682 -1.404", "H 0.245 1.814 -2.344", "H -1.109 2.174 -1.660"], "the products' complex": ["Si 1.476 2.427 -1.122", "Si 0.873 0.168 -0.902", "Si 2.314 -1.243 -2.106", "Si -1.369 -0.219 -1.485", "F -0.788 0.901 2.282", "N 1.047 -0.278 0.879", "O -2.188 -1.282 2.160", "O -2.092 2.950 1.335", "O -0.119 -2.838 1.283", "H 1.353 2.788 -2.557", "H 2.882 2.621 -0.682", "H 0.581 3.289 -0.312", "H 2.191 -0.910 -3.547", "H 1.933 -2.662 -1.890", "H 3.719 -1.038 -1.668", "H -1.728 -1.639 -1.248", "H -1.495 0.084 -2.934", "H -2.281 0.664 -0.718", "H 1.994 -0.128 1.248", "H 0.799 -1.282 1.036", "H -0.933 -2.369 1.602", "H -2.511 -1.498 3.047", "H -1.695 -0.418 2.259", "H -2.363 2.695 0.442", "H 0.358 0.274 1.491", "H -0.367 -3.216 0.426", "H -1.591 2.161 1.678"], "intermediate 2": ["Si -1.841 -2.179 -1.509", "Si -0.105 -0.593 -1.465", "Si -0.163 1.234 -2.945", "Si 1.893 -1.080 -0.327", "F 0.642 -1.562 -2.863", "N 0.659 2.243 1.331", "O 0.621 0.766 3.750", "O -0.801 -1.062 2.295", "O -0.782 0.343 -0.009", "H -2.408 -2.340 -2.880", "H -2.984 -1.862 -0.603", "H -1.340 -3.527 -1.106", "H -0.845 2.443 -2.395", "H 1.218 1.658 -3.320", "H -0.854 0.892 -4.223", "H 3.074 -0.670 -1.141", "H 2.045 -0.426 1.005", "H 2.029 -2.548 -0.102", "H 1.587 2.392 0.921", "H 0.099 1.570 0.732", "H 0.755 1.814 2.280", "H 0.110 0.040 3.308", "H 1.466 0.364 4.001", "H -1.719 -1.198 2.576", "H -0.860 -0.559 1.437", "H -1.672 0.703 -0.149", "H 0.176 3.144 1.400"]}, "run_times": ["search by a learned potential (OrbMol-v2) plus a model of solvation (27 atoms): 855 s on 32 vCPUs (AMD EPYC).", "convergence of saddles, with the descents to their ends, by B3LYP-D4 in C-PCM water, in PySCF, 6 runs (27 atoms): 338 to 692 s each on 8 vCPUs (AMD EPYC).", "relaxation of the lowest candidates by B3LYP-D4 in C-PCM water, in PySCF, 4 runs (27 atoms): 334 to 582 s each on 8 vCPUs (AMD EPYC).", "vibrations by B3LYP-D4 in C-PCM water, in PySCF, 8 runs (14 to 27 atoms): 146 to 1,066 s each on 16 vCPUs (AMD EPYC, Intel Xeon).", "search by a learned potential (OrbMol-v2) plus a model of solvation, 3 runs (13 to 16 atoms): 19 to 248 s each on 16 vCPUs (AMD EPYC).", "relaxation of the lowest candidates by B3LYP-D4 in C-PCM water, in PySCF, 5 runs (2 to 16 atoms): 12 to 99 s each on 4 vCPUs (AMD EPYC, Intel Xeon).", "vibrations by B3LYP-D4 in C-PCM water, in PySCF, 3 runs (2 to 13 atoms): 7 to 175 s each on 4 vCPUs (AMD EPYC).", "search by a learned potential (OrbMol-v2) plus a model of solvation, 2 runs (2 to 4 atoms): 11 to 14 s each on 4 vCPUs (AMD EPYC).", "def2-TZVPD single points in PySCF, in four functionals in SMD water, and in ωB97M-V also in C-PCM and a vacuum, 11 runs (2 to 27 atoms): 11 to 902 s each on 4 vCPUs (AMD EPYC)."]}